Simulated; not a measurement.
{"formula": "Li8PbO6", "space_group": "R-3", "property": "surface energy and band edges", "of": {"face": "(0 0 0 1)", "termination": "3 Li, with 3 O at 0.58 Å beneath it as cut"}, "method": {"name": "r²SCAN on a slab, with HSE06 for the band edges that are marked so", "program": "dft", "known_error": "In our tests on ten faces, ionisation energies were on average 0.4 eV off in HSE06 and 0.8 in r²SCAN, and up to 1.1 and 1.7 too low (MgO), and seven faces' affinities 0.3 and 0.4 eV off on average, and up to 0.9 and 1.2; the surface energy is untested."}, "notes": ["The band edges are the crystal's own, and leave out the face's states in the gap.", "The cut breaks 22.7 Li–O (2.00 Å) bonds per nm², for the two new faces together.", "The slab is bare and stoichiometric. A learned potential (PET-OMat) chose its cut and starting positions, from which r²SCAN relaxed it, with its middle held. A reconstruction may have been missed.", "The remaining notes are on the crystal's structure and ground state.", "The gap in r²SCAN is typically 20 to 30% too narrow, by our tests."], "caution": "Some of these results are doubtful; see the notes after them.", "structure": {"cell": {"a": 5.521, "c": 15.626}, "sites": [["Li", "6c", 0, 0, 0.3491], ["Li", "18f", 0.0199, 0.3712, 0.8787], ["Pb", "3a", 0, 0, 0], ["O", "18f", 0.0083, 0.3559, 0.7507]], "relaxed_in": "r²SCAN", "starting_structure": "a measured one from the Crystallography Open Database", "slab": {"atoms": 45, "thickness_A": 15.6, "surface_cell": {"a": 5.52, "b": 5.52, "gamma": 120.0}}}, "values": {"surface_energy_J_per_m2": 0.61, "ionisation_energy_eV": 4.33, "electron_affinity_eV": 1.23, "ionisation_energy_hse06_eV": 4.98, "electron_affinity_hse06_eV": 0.89, "gap_at_face_eV": 2.93, "empty_surface_states_below_conduction_bottom_eV": 0.17, "tensile_surface_stress_averaged_over_directions_N_per_m": 1.6, "outer_atoms_move_out_from_slab_middle_A": {"Li": -0.04}}, "ground_state": {"method": "r²SCAN", "program": "dft", "energy_above_hull_meV_per_atom": 0, "magnetic_order": "none"}, "notes_on_the_results": {"notes": ["The lowest of the face's empty states lies only 1.40 eV under the vacuum level, and so may reach well outside the face.", "The values leave out spin–orbit coupling, which takes the crystal's gap from 3.10 to 3.12 eV, and can move both band edges."]}, "run_times": {"this_property": ["The learned potential PET-OMat, first guess at the structure, which DFT may not use (15 atoms): 10 s on 4 vCPUs (Intel Xeon).", "The learned potential PET-OMat, screening and relaxations of candidate slabs, 3 runs (at most 128 atoms): from 79 s (1 face) to 6.7 min (14 faces) on 16 vCPUs, summing to 9.6 min.", "r²SCAN relaxation in a fixed cell (30 atoms, 9 k-points, cell with vacuum, 5 steps): 14 s on 4 vCPUs (Intel Xeon 6975P-C).", "r²SCAN relaxation in a fixed cell, 5 runs (cell with vacuum): from 11 s (45 atoms, 9 k-points, 5 steps) to 60 s (135 atoms, 4 k-points, 6 steps) on 16 vCPUs (Intel Xeon), summing to 3.1 min.", "r²SCAN single point, 6 runs: from 6 s (15 atoms, 80 k-points) to 21 s (45 atoms, 16 k-points, cell with vacuum) on 4 vCPUs (Intel Xeon), summing to 79 s.", "r²SCAN single point, 6 runs (cell with vacuum): from 20 s (75 atoms, 12 k-points) to 77 s (120 atoms, 12 k-points) on 16 vCPUs (Intel Xeon), summing to 3.5 min.", "r²SCAN single point with band energies, 3 runs (cell with vacuum): from 13 s (45 atoms, 16 k-points, bands at 14 k-points) to 2.4 min (135 atoms, 9 k-points, bands at 17 k-points) on 16 vCPUs (Intel Xeon), summing to 4.1 min.", "r²SCAN single point with band energies, 2 runs (15 atoms, bands at 1 k-point): 5 s (50 k-points) and 5 s (4×4×4 k-mesh) on 4 vCPUs (Intel Xeon).", "HSE06 single point with band energies (15 atoms, 50 k-points, bands at 2 k-points): 24 s on 16 vCPUs (Intel Xeon).", "HSE06 single point, 3 runs (cell with vacuum): from 27 s (30 atoms, 9 k-points) to 70 s (90 atoms, 4 k-points) on 16 vCPUs (Intel Xeon), summing to 2.4 min.", "Together these used 6.3 vCPU-hours.", "These runs were for 3 cuts of its faces together."]}}